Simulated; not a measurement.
{"formula": "La2Pt4InAl3", "space_group": "P-4m2", "property": "electric field gradients and quadrupole couplings", "method": {"name": "r²SCAN", "program": "dft", "known_error": "In our tests on 74 crystals, 83 quadrupole couplings of various elements lay typically 10% from the measured ones, and within 25% four times in five, though small ones can be far off."}, "notes": ["Spin–orbit coupling is left out, which can move the gradients at and beside Pt and In. In our tests it moved some heavy elements' by next to nothing, and Bi's in Bi₂Se₃ by over half."], "caution": "Some of these results are doubtful; see the notes after them.", "values": {"sites": null}, "structure": {"cell": {"a": 4.42, "c": 10.39}, "sites": [["La", "2g", 0, 0.5, 0.2444], ["Pt", "1a", 0, 0, 0], ["Pt", "1b", 0.5, 0.5, 0], ["Pt", "2g", 0, 0.5, 0.6455], ["In", "1c", 0.5, 0.5, 0.5], ["Al", "1d", 0, 0, 0.5], ["Al", "2g", 0, 0.5, 0.8823]], "relaxed_in": "r²SCAN", "starting_structure": "a calculated one from the Alexandria database"}, "ground_state": {"method": "r²SCAN", "program": "dft", "energy_above_hull_meV_per_atom": 36, "magnetic_order": "none"}, "notes_on_the_results": {"notes": ["The gradients are for atoms at rest. Vzz is the tensor's principal value of largest size, in 10²¹ V/m², and η its asymmetry. A site's number counts its element's sites in the structure's order. None is given as a value, since a gradient at Pt didn't settle.", "At Pt1, Vzz = +16.3 along c and η = 0.", "At Pt2, Vzz = +16.3 along c and η = 0.", "The gradient at Pt3 didn't settle, since its Vzz of about −2.31 changes by 0.59 on a coarser mesh of k-points.", "By Löwdin's projections, Pt1's d orbitals hold 9.07 electrons, and dxy + dx²−y² − (dxz + dyz)/2 − dz² is −0.04, with z along the axis of Vzz; Pt2's d orbitals hold 9.07 electrons, and dxy + dx²−y² − (dxz + dyz)/2 − dz² is −0.04, with z along the axis of Vzz. These counts move charge from anions to cations, so they compare only between sites with like neighbours, and to about 0.03 electron. A positive imbalance makes Vzz more positive, but uneven p orbitals, which aren't counted, often outweigh it.", "Vzz at other sites: La +7.77, In −1.81, Al1 −0.69, Al2 −1.21.", "At another element's site that isn't called unsure, a coarser mesh of k-points may change the gradient by up to a quarter, or by 0.04 × 10²¹ V/m² where it is small."]}, "run_times": {"this_property": ["r²SCAN single point with electric field gradients, 2 runs (10 atoms, 800 eV cutoff): 46 s (968 k-points) and 59 s (1,960 k-points) on 16 vCPUs (AMD EPYC).", "r²SCAN single point (10 atoms, 432 k-points): 25 s on 4 vCPUs (AMD EPYC).", "Together these used 30 vCPU-minutes."]}}